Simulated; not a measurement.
{"formula": "NaAgZrCl6", "space_group": "P-31c", "property": "effective masses", "method": {"name": "r²SCAN+rVV10 without spin–orbit coupling or phonons, as the bare bands' conductivity masses, averaged over each edge's carriers at 300 K", "program": "The DFT code and BoltzTraP2 26.3.1"}, "notes": ["A carrier's mass is the harmonic mean over directions.", "The distance to the next band is the least at one k-point, among the states within 0.1 eV of the edge.", "Spin–orbit coupling splits a degenerate valence top, and can make the holes' density-of-states mass lighter.", "Values are capped at 50 mₑ. A heavier mass is only rough, and the interpolation's noise can make it far too light.", "The remaining notes are on the crystal's structure and ground state.", "r²SCAN+rVV10 puts Cu's and Ag's filled d levels too high, so such a compound's gap is typically 1 to 2 eV too narrow, and can close."], "caution": "Some of these results are doubtful; see the notes after them.", "structure": {"cell": {"a": 6.649, "c": 11.859}, "sites": [["Na", "2b", 0, 0, 0], ["Ag", "2c", "1/3", "2/3", 0.25], ["Zr", "2d", "2/3", "1/3", 0.25], ["Cl", "12i", 0.0299, 0.3638, 0.6284]], "relaxed_in": "r²SCAN+rVV10", "starting_structure": "a calculated one from the Alexandria database"}, "values": {"electron_mass_mₑ": 5.5, "electron_masses_by_direction_mₑ": {"in the ab plane": 3.7, "along c": "over 50"}, "electron_density_of_states_mass_mₑ": 11, "effective_density_of_conduction_states_at_300_K_per_cm3": 9.6e+20, "conduction_bottom_at": "M", "distance_to_the_next_conduction_band_eV": 0.0, "hole_mass_mₑ": 16, "hole_masses_by_direction_mₑ": {"in the ab plane": 15, "along c": 18}, "hole_density_of_states_mass_mₑ": 20, "effective_density_of_valence_states_at_300_K_per_cm3": 2.3e+21, "valence_top_at": "Γ", "distance_to_the_next_valence_band_eV": 0.0}, "ground_state": {"method": "r²SCAN+rVV10", "program": "dft", "energy_above_hull_meV_per_atom": 7, "magnetic_order": "none"}, "notes_on_the_results": {"notes": ["Electrons, whose edge lies at M: 3.74 mₑ in the ab plane and 63 along c, with a harmonic mean of 5.45. Their density-of-states mass, with all bands and valleys, is 11.4 mₑ. At the edge's own wavevector, the next band lies 0.03 eV higher. Among the states within 0.1 eV of the edge, that vertical distance falls to zero.", "Two bands meet at the valence top, to within 5 meV."], "on_the_method": {"known_error": "We have no test on bands as narrow as its electrons' and holes', whose masses depend strongly on the functional, and whose real carriers often hop as small polarons."}}, "run_times": {"this_property": ["r²SCAN+rVV10 single point with band energies, 4 runs (18 atoms, 32 k-points): from 10 s (bands at 24 k-points) to 53 s (bands at 320 k-points) on 16 vCPUs (Intel Xeon), summing to 2.1 min.", "r²SCAN+rVV10 single point with band energies, 2 runs (18 atoms, 32 k-points): 16 s (bands at 1 k-point) and 20 s (bands at 7 k-points) on 4 vCPUs (Intel Xeon).", "BoltzTraP2, band interpolation and Boltzmann transport (18 atoms, 10 bands, 137 irreducible k-points): 3 s on 4 vCPUs (AMD EPYC).", "Together these used 36 vCPU-minutes."]}}